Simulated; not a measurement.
{"formula": "CaZnTi2O6", "space_group": "C2/c", "property": "infrared spectrum", "method": {"name": "r²SCAN, from the harmonic vibrations at Γ and the Born charges", "program": "dft", "known_error": "In our tests of r²SCAN on 200 measured infrared and Raman lines of 41 crystals, half of the frequencies were within 1.6% and nine in ten within 7%, soft ones worst, but no intensity was compared with a measurement."}, "notes": ["By symmetry, the optical modes are 14Ag + 16Bg, seen in Raman spectra alone; and 13Au + 14Bu, seen in infrared spectra alone.", "Only a few kinds of bond are examined in naming a mode's motion, so it may also stretch others.", "The lines are at their harmonic, transverse frequencies. Stability away from Γ wasn't calculated. Intensities are areas, averaged over directions and for a mole of the formula as it's written. A relative one has the largest as 100, and is null where symmetry forbids the line. Brackets give the direction of the field that is absorbed. Only the main shares of the kinetic energy are given.", "The remaining notes are on the crystal's structure and ground state.", "In a wide-gap oxide of Ti, V, Nb, Ta, Mo or W, the gap in r²SCAN is typically 0 to 15% below the measured edge of absorption, by our tests."], "caution": "Some of these results are doubtful; see the notes after them.", "values": {"infrared_active_lines": 27, "strongest_line_cm-1": 597, "its_intensity_km_per_mol": 2688, "total_intensity_km_per_mol": 10301, "highest_polar_longitudinal_frequency_cm-1": 891, "lines": [{"frequency_cm-1": 59, "symmetry": "Bg", "relative_intensity": null, "raman_active": true, "kinetic_energy": "Ca 37%, O 34%, Zn 22%"}, {"frequency_cm-1": 100, "symmetry": "Bu (⊥ b)", "relative_intensity": 4, "raman_active": false, "kinetic_energy": "O 43%, Ca 34%, Zn 15%"}, {"frequency_cm-1": 110, "symmetry": "Bg", "relative_intensity": null, "raman_active": true, "kinetic_energy": "Zn 59%, Ca 23%"}, {"frequency_cm-1": 112, "symmetry": "Bu (⊥ b)", "relative_intensity": 0, "raman_active": false, "kinetic_energy": "O 37%, Ca 25%, Zn 22%"}, {"frequency_cm-1": 119, "symmetry": "Ag", "relative_intensity": null, "raman_active": true, "kinetic_energy": "Zn 77%"}, {"frequency_cm-1": 131, "symmetry": "Bg", "relative_intensity": null, "raman_active": true, "kinetic_energy": "Zn 54%, O 24%, Ca 21%"}, {"frequency_cm-1": 139, "symmetry": "Au (∥ b)", "relative_intensity": 1, "raman_active": false, "kinetic_energy": "O 56%, Ti 20%, Zn 17%"}, {"frequency_cm-1": 148, "symmetry": "Bg", "relative_intensity": null, "raman_active": true, "kinetic_energy": "O 53%, Ti 35%"}, {"frequency_cm-1": 169, "symmetry": "Au (∥ b)", "relative_intensity": 0, "raman_active": false, "kinetic_energy": "Zn 43%, Ca 21%, Ti 18%"}, {"frequency_cm-1": 169, "symmetry": "Ag", "relative_intensity": null, "raman_active": true, "kinetic_energy": "Ca 41%, Ti 37%, O 22%"}, {"frequency_cm-1": 172, "symmetry": "Bu (⊥ b)", "relative_intensity": 22, "raman_active": false, "kinetic_energy": "O 38%, Zn 37%, Ca 15%"}, {"frequency_cm-1": 188, "symmetry": "Bu (⊥ b)", "relative_intensity": 2, "raman_active": false, "kinetic_energy": "Ti 40%, O 32%, Zn 27%"}, {"frequency_cm-1": 209, "symmetry": "Ag", "relative_intensity": null, "raman_active": true, "kinetic_energy": "Ti 67%, O 31%"}, {"frequency_cm-1": 210, "symmetry": "Bg", "relative_intensity": null, "raman_active": true, "kinetic_energy": "O 52%, Ti 42%"}, {"frequency_cm-1": 219, "symmetry": "Bu (⊥ b)", "relative_intensity": 3, "raman_active": false, "kinetic_energy": "Ca 60%, O 18%, Zn 17%"}, {"frequency_cm-1": 227, "symmetry": "Bg", "relative_intensity": null, "raman_active": true, "kinetic_energy": "O 46%, Ti 30%, Ca 20%"}, {"frequency_cm-1": 237, "symmetry": "Bg", "relative_intensity": null, "raman_active": true, "kinetic_energy": "O 61%, Ca 30%"}, {"frequency_cm-1": 240, "symmetry": "Ag", "relative_intensity": null, "raman_active": true, "kinetic_energy": "O 55%, Ti 32%"}, {"frequency_cm-1": 246, "symmetry": "Au (∥ b)", "relative_intensity": 11, "raman_active": false, "kinetic_energy": "O 45%, Ca 36%, Ti 16%"}, {"frequency_cm-1": 255, "symmetry": "Ag", "relative_intensity": null, "raman_active": true, "kinetic_energy": "O 72%, Ca 20%"}, {"frequency_cm-1": 264, "symmetry": "Au (∥ b)", "relative_intensity": 0, "raman_active": false, "kinetic_energy": "O 56%, Ti 40%"}, {"frequency_cm-1": 271, "symmetry": "Bu (⊥ b)", "relative_intensity": 3, "raman_active": false, "kinetic_energy": "O 83%"}, {"frequency_cm-1": 275, "symmetry": "Ag", "relative_intensity": null, "raman_active": true, "kinetic_energy": "O 42%, Ca 32%, Ti 24%"}, {"frequency_cm-1": 275, "symmetry": "Au (∥ b)", "relative_intensity": 1, "raman_active": false, "kinetic_energy": "O 70%, Ca 18%"}, {"frequency_cm-1": 284, "symmetry": "Bg", "relative_intensity": null, "raman_active": true, "kinetic_energy": "Ca 52%, O 35%"}, {"frequency_cm-1": 306, "symmetry": "Bu (⊥ b)", "relative_intensity": 5, "raman_active": false, "kinetic_energy": "O 61%, Ti 21%, Ca 17%"}, {"frequency_cm-1": 314, "symmetry": "Bg", "relative_intensity": null, "raman_active": true, "kinetic_energy": "O 56%, Ti 26%, Zn 16%"}, {"frequency_cm-1": 319, "symmetry": "Bu (⊥ b)", "relative_intensity": 12, "raman_active": false, "kinetic_energy": "O 83%"}, {"frequency_cm-1": 326, "symmetry": "Ag", "relative_intensity": null, "raman_active": true, "kinetic_energy": "O 91%"}, {"frequency_cm-1": 344, "symmetry": "Au (∥ b)", "relative_intensity": 5, "raman_active": false, "kinetic_energy": "O 76%, Ti 16%"}, {"frequency_cm-1": 355, "symmetry": "Ag", "relative_intensity": null, "raman_active": true, "kinetic_energy": "O 88%"}, {"frequency_cm-1": 374, "symmetry": "Bg", "relative_intensity": null, "raman_active": true, "kinetic_energy": "O 86%"}, {"frequency_cm-1": 381, "symmetry": "Bu (⊥ b)", "relative_intensity": 5, "raman_active": false, "kinetic_energy": "O 80%"}, {"frequency_cm-1": 392, "symmetry": "Au (∥ b)", "relative_intensity": 1, "raman_active": false, "kinetic_energy": "O 89%"}, {"frequency_cm-1": 397, "symmetry": "Bg", "relative_intensity": null, "raman_active": true, "kinetic_energy": "O 93%"}, {"frequency_cm-1": 407, "symmetry": "Au (∥ b)", "relative_intensity": 12, "raman_active": false, "kinetic_energy": "O 80%, Ti 19%"}, {"frequency_cm-1": 423, "symmetry": "Ag", "relative_intensity": null, "raman_active": true, "kinetic_energy": "O 75%, Ti 20%"}, {"frequency_cm-1": 428, "symmetry": "Au (∥ b)", "relative_intensity": 0, "raman_active": false, "kinetic_energy": "O 91%"}, {"frequency_cm-1": 431, "symmetry": "Bu (⊥ b)", "relative_intensity": 10, "raman_active": false, "kinetic_energy": "O 77%"}, {"frequency_cm-1": 434, "symmetry": "Ag", "relative_intensity": null, "raman_active": true, "kinetic_energy": "O 90%"}, {"frequency_cm-1": 447, "symmetry": "Bg", "relative_intensity": null, "raman_active": true, "kinetic_energy": "O 62%, Ti 20%, Zn 18%"}, {"frequency_cm-1": 455, "symmetry": "Bu (⊥ b)", "relative_intensity": 18, "raman_active": false, "kinetic_energy": "O 48%, Ti 37%"}, {"frequency_cm-1": 496, "symmetry": "Ag", "relative_intensity": null, "raman_active": true, "kinetic_energy": "O 82%, Ti 18%"}, {"frequency_cm-1": 528, "symmetry": "Au (∥ b)", "relative_intensity": 1, "raman_active": false, "kinetic_energy": "Ti 65%, O 35%", "motion": "stretches Ti–O"}, {"frequency_cm-1": 539, "symmetry": "Bg", "relative_intensity": null, "raman_active": true, "kinetic_energy": "Ti 57%, O 41%", "motion": "stretches Ti–O"}, {"frequency_cm-1": 597, "symmetry": "Bu (⊥ b)", "relative_intensity": 100, "raman_active": false, "kinetic_energy": "O 75%, Ti 25%", "motion": "stretches Ti–O"}, {"frequency_cm-1": 632, "symmetry": "Bu (⊥ b)", "relative_intensity": 82, "raman_active": false, "kinetic_energy": "O 74%, Ti 25%", "motion": "stretches Ti–O"}, {"frequency_cm-1": 642, "symmetry": "Bg", "relative_intensity": null, "raman_active": true, "kinetic_energy": "O 74%, Ti 26%", "motion": "stretches Ti–O"}, {"frequency_cm-1": 643, "symmetry": "Au (∥ b)", "relative_intensity": 42, "raman_active": false, "kinetic_energy": "O 78%, Ti 22%", "motion": "stretches Ti–O"}, {"frequency_cm-1": 670, "symmetry": "Ag", "relative_intensity": null, "raman_active": true, "kinetic_energy": "O 83%, Ti 16%", "motion": "stretches Ti–O"}, {"frequency_cm-1": 683, "symmetry": "Ag", "relative_intensity": null, "raman_active": true, "kinetic_energy": "O 75%, Ti 25%", "motion": "stretches Ti–O"}, {"frequency_cm-1": 736, "symmetry": "Bg", "relative_intensity": null, "raman_active": true, "kinetic_energy": "O 74%, Ti 26%", "motion": "stretches Ti–O"}, {"frequency_cm-1": 792, "symmetry": "Au (∥ b)", "relative_intensity": 34, "raman_active": false, "kinetic_energy": "O 76%, Ti 23%", "motion": "stretches Ti–O"}, {"frequency_cm-1": 793, "symmetry": "Bu (⊥ b)", "relative_intensity": 7, "raman_active": false, "kinetic_energy": "O 85%", "motion": "stretches Ti–O"}, {"frequency_cm-1": 825, "symmetry": "Bg", "relative_intensity": null, "raman_active": true, "kinetic_energy": "O 99%", "motion": "stretches Ti–O"}, {"frequency_cm-1": 828, "symmetry": "Au (∥ b)", "relative_intensity": 0, "raman_active": false, "kinetic_energy": "O 98%", "motion": "stretches Ti–O"}, {"frequency_cm-1": 845, "symmetry": "Ag", "relative_intensity": null, "raman_active": true, "kinetic_energy": "O 84%, Ti 16%", "motion": "stretches Ti–O"}]}, "structure": {"cell": {"a": 9.318, "b": 10.58, "c": 6.095, "beta": 114.59}, "sites": [["Ca", "4e", 0, 0.1013, 0.25], ["Zn", "4e", 0, 0.7995, 0.25], ["Ti", "8f", 0.1505, 0.4185, 0.1846], ["O", "8f", 0.1033, 0.2602, 0.0761], ["O", "8f", 0.1161, 0.4509, 0.4613], ["O", "8f", 0.1348, 0.0752, 0.6763]], "relaxed_in": "r²SCAN", "starting_structure": "a calculated one from the Alexandria database"}, "ground_state": {"method": "r²SCAN", "program": "dft", "energy_above_hull_meV_per_atom": 58, "magnetic_order": "none"}, "notes_on_the_results": {"notes": ["The second strongest line, at 632 cm⁻¹, is 82% as strong as the strongest, so a small error could make them change places.", "The Born charges, as means over directions and each element's atoms, are 2.66 for Ca, 2.24 for Zn, 4.27 for Ti and −2.24 for O. A line's dipole needn't follow from the mean Born charges, since their principal values run from −4.53 to −0.80 for O."]}, "run_times": {"this_property": ["r²SCAN DFPT Γ-point phonons, permittivity and Born charges with their ground state (20 atoms, 36 k-points, further k-points of its own for the field's response): 68 s on 16 vCPUs (Intel Xeon)."]}}